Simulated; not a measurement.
{"formula": "Au4In3Sn3", "space_group": "P3m1", "property": "electric field gradients and quadrupole couplings", "method": {"name": "r²SCAN", "program": "dft", "known_error": "These runs use's own PAW data, which differ from the ground state's."}, "notes": ["The gradients are for atoms at rest. Vzz is the tensor's principal value of largest size. A coupling is the size of eQVzz/h, for the isotope's tabulated quadrupole moment Q (Stone, IAEA, INDC(NDS)-0833, 2021). A site's number counts its element's sites in the structure's order.", "Spin–orbit coupling is left out, which can move the gradients at and beside Au, In and Sn. In our tests it moved some heavy elements' by next to nothing, and Bi's in Bi₂Se₃ by over half."], "caution": "Some of these results are doubtful; see the notes after them.", "structure": {"cell": {"a": 4.526, "c": 13.309}, "sites": [["Au", "1a", 0, 0, 0], ["Au", "1a", 0, 0, 0.2146], ["Au", "1b", "1/3", "2/3", 0.5003], ["Au", "1b", "1/3", "2/3", 0.7129], ["In", "1a", 0, 0, 0.43], ["In", "1a", 0, 0, 0.7864], ["In", "1b", "1/3", "2/3", 0.9256], ["Sn", "1b", "1/3", "2/3", 0.2875], ["Sn", "1c", "2/3", "1/3", 0.0989], ["Sn", "1c", "2/3", "1/3", 0.6087]], "relaxed_in": "r²SCAN", "starting_structure": "a calculated one from the Alexandria database"}, "values": {"sites": {"Au1": {"Vzz_1e21_V_per_m2": -3.8, "asymmetry": 0.0, "Vzz_axis": "along c (along its bonds to Au and In)", "isotope": "197Au", "quadrupole_coupling_size_MHz": 50.2, "highest_NQR_line_MHz": 25.1}, "Au2": {"Vzz_1e21_V_per_m2": -3.82, "asymmetry": 0.0, "Vzz_axis": "along c (along its bonds to Au and In)", "isotope": "197Au", "quadrupole_coupling_size_MHz": 50.5, "highest_NQR_line_MHz": 25.2}, "Au3": {"Vzz_1e21_V_per_m2": -7.18, "asymmetry": 0.0, "Vzz_axis": "along c (along its bonds to Au and Sn)", "isotope": "197Au", "quadrupole_coupling_size_MHz": 95.0, "highest_NQR_line_MHz": 47.5}, "Au4": {"Vzz_1e21_V_per_m2": -6.94, "asymmetry": 0.0, "Vzz_axis": "along c (along its bonds to Au and In)", "isotope": "197Au", "quadrupole_coupling_size_MHz": 91.9, "highest_NQR_line_MHz": 45.9}, "In1": {"Vzz_1e21_V_per_m2": 2.14, "asymmetry": 0.0, "isotope": "115In", "quadrupole_coupling_size_MHz": 40.0, "highest_NQR_line_MHz": 6.67}, "In2": {"Vzz_1e21_V_per_m2": null}, "In3": {"Vzz_1e21_V_per_m2": -0.38, "asymmetry": 0.0, "isotope": "115In", "quadrupole_coupling_size_MHz": 7.11, "highest_NQR_line_MHz": 1.19}, "Sn1": {"Vzz_1e21_V_per_m2": 2.54, "asymmetry": 0.0}, "Sn2": {"Vzz_1e21_V_per_m2": 8.08, "asymmetry": 0.0}, "Sn3": {"Vzz_1e21_V_per_m2": 7.53, "asymmetry": 0.0}}}, "ground_state": {"method": "r²SCAN", "program": "dft", "energy_above_hull_meV_per_atom": 10, "magnetic_order": "none"}, "notes_on_the_results": {"notes": ["In 10²¹ V/m², Vzz comes out as +0.34 (asymmetry 0.00) at In2. That isn't given as a value, since it changes much with the k-points.", "By Löwdin's projections in the DFT code, Au2's d orbitals hold 9.61 electrons, and dxy + dx²−y² − (dxz + dyz)/2 − dz² is 0.00, with z along the axis of Vzz; Au3's d orbitals hold 9.61 electrons, and dxy + dx²−y² − (dxz + dyz)/2 − dz² is +0.01, with z along the axis of Vzz; Au4's d orbitals hold 9.61 electrons, and dxy + dx²−y² − (dxz + dyz)/2 − dz² is 0.00, with z along the axis of Vzz. These counts move charge from anions to cations, so they compare only between sites with like neighbours, and to about 0.03 electron. A positive imbalance makes Vzz more positive, but uneven p orbitals, which aren't counted, often outweigh it.", "The gradient at Au1, Au2, Au3 and Au4 is less sure than the known error says. Those of linear gold(I) were 11 to 38% too small, and those of square-planar gold(III) up to 1.9 mm/s off, most of all where the measured one is near zero.", "At In1, In3, Sn1, Sn2 and Sn3, a coarser mesh of k-points may change the gradient by up to a quarter, or by 0.04 × 10²¹ V/m² where it is small."]}, "run_times": {"this_property": ["r²SCAN single point with electric field gradients (10 atoms, 1,944 k-points): 5.1 min on 4 vCPUs (Intel Xeon).", "r²SCAN single point with electric field gradients on a coarser k-mesh as a check (10 atoms, 960 k-points): 2.4 min on 4 vCPUs (Intel Xeon).", "r²SCAN single point (10 atoms, 484 k-points): 55 s on 4 vCPUs (AMD EPYC).", "Together these used 34 vCPU-minutes."]}}